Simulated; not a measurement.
{"formula": "Sc3Ge7", "space_group": "Cmmm", "property": "optical response and colour of a metal", "method": {"name": "r²SCAN", "program": "dft", "known_error": "In our tests on 21 metals, its reflectance near 633 nm missed the measured one by 4 percentage points in the median, but by 19 to 28 in copper, TiN and AuAl₂, and in an earlier test by 38 in VN."}, "notes": ["The spectrum is that of independent particles, without local fields or spin–orbit coupling. The free electrons' damping isn't calculated, but taken as 0.1 eV. The transitions between bands are smeared by 0.1 eV, and their lifetimes, which would smooth peaks and dips, are left out.", "A reflectance is a flat surface's at normal incidence, and the colour is that of its mirror reflection in daylight. They and ε are means over polarisations. The film is free-standing and has that mean ε, and the sunlight is AM1.5G. The sphere is far smaller than the wavelength, and a value for a range is a mean over photon energy.", "The lowest plasmon is taken as the first energy at which ε₁ rises through zero with an ε₂ under 2, or under 5 if that zero is sharp. The strongest peak of energy loss can lie far higher. Over 8 eV ε₁ often grazes zero, so the plasmon can be many eV wide, and another zero could have counted. Its energy hasn't been tested against measurement."], "values": {"unscreened_plasma_energy_of_free_electrons_eV": 4.62, "least_unscreened_plasma_energy_over_polarisations_eV": 3.18, "polarisation_of_plasmon_and_onset": "along a", "lowest_plasmon_eV": 17.23, "interband_onset_eV": null, "reflectance_percent": {"450 nm": 64, "550 nm": 63, "633 nm": 68, "650 nm": 68}, "permittivity_at_633_nm": {"ε1": -11, "ε2": 32}, "interband_ε2": {"0.5 eV": 88, "0.75 eV": 63, "1 eV": 55, "1.25 eV": 43, "1.5 eV": 42, "2 eV": 30, "3 eV": 20, "5 eV": 9.0}, "plasmonic_quality_−ε1/ε2_at_633_nm": 0.33, "colour_CIELAB": {"L*": 84, "a*": 3, "b*": 0, "C*": 3}, "sunlight_absorbed_by_an_opaque_piece_percent": 32, "daylight_through_a_10_nm_film_percent": 15, "width_of_hyperbolic_range_eV": 0.0, "absorption_of_a_small_sphere_in_water_um2_per_um3": {"400 to 700 nm": 10, "700 to 1350 nm": 3.1}, "mean_interband_ε2_from_800_to_2500_nm": 55}, "structure": {"cell": {"a": 3.843, "b": 24.123, "c": 3.91}, "sites": [["Sc", "2a", 0, 0, 0], ["Sc", "4j", 0, 0.3144, 0.5], ["Ge", "2c", 0.5, 0, 0.5], ["Ge", "4i", 0, 0.2156, 0], ["Ge", "4i", 0, 0.4045, 0], ["Ge", "4j", 0, 0.0944, 0.5]], "relaxed_in": "r²SCAN", "starting_structure": "a calculated one from the Open Quantum Materials Database"}, "ground_state": {"method": "r²SCAN", "program": "dft", "energy_above_hull_meV_per_atom": 83, "magnetic_order": "none"}, "notes_on_the_results": {"notes": ["The free electrons' plasma energy is 4.62 eV (5.5 along a, 3.2 along b and 4.9 along c). The plasmon is given for light polarised along a, where the crystal conducts best. With the transitions between bands, the lowest plasmon lies at 17.23 eV, where that polarisation's ε₁ rises through zero and ε₂, with the free electrons' part, is 0.10.", "For light polarised along a, the ε₂ of the transitions between bands is already over 1 at 0.3 eV, the lowest energy that is looked at, so no onset is given. A clear window, in which it stays under 1 just above the plasmon, is looked for only where the plasmon lies under 5 eV.", "At 633 nm, depending on the polarisation, it reflects 68% along a, 63% along b and 72% along c, a contrast of 8 points by the unrounded values.", "The absorption of a small sphere of it in water has no strong, clear peak between 0.5 and 5 eV, but rises to 56 μm² per μm³ by 5 eV. The sphere's plasmon needs ε₁ near −3.5 and a small ε₂.", "From 0.52 eV to 1.84 eV, ε₁ is negative for one polarisation and positive for another. But to count as hyperbolic it has to be larger in size than ε₂ in both, and no such range is 0.05 eV wide. Within that stretch it comes nearest at 1.31 eV, where ε is −13 + 44i along a, 12 + 40i along b and −12 + 48i along c."]}, "run_times": {"this_property": ["r²SCAN single point with independent-particle optics (10 atoms, 432 k-points, 69 empty bands): 22 min on 4 vCPUs (AMD EPYC)."]}}